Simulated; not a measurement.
{"material": "amorphous SiO₂/largely crystalline HfO₂ with an oxide layer of 75% Y and 25% B", "family": "dipole layers between amorphous silica and largely crystalline hafnia", "design": {"dopant": "Y", "codopant": "B", "share": 25}, "added_cations_1e14_per_cm2": {"B": 1.81, "Y": 5.44}, "method": "Learned potentials made this structure. NEP89 quenched the two films, and PET-MAD relaxed them, and then, with every mass set to 25 u, melted the middle of the stack at 5000 K, held it at 3200 K for 4.5 ps, cooled it to 1400 K in 9 ps and then to 100 K, and relaxed it. r²SCAN at 500 eV (PAW, Γ point, dipole correction) then relaxed it for up to 12 steps, towards 0.12 eV/Å. Atoms tagged 0 stayed where the potentials put them, and those tagged 2 moved as one body. The undoped stacks' and crystalline oxides' values were calculated beforehand in the DFT code, with the same PAW files. A threshold shift is the vacuum step of a blank, which is the same stack with a layer of HfO₂, less this stack's.", "check_against_measurements": "This method missed its check: for six elements, differences between mean shifts were 0.32 V off, where 0.25 was allowed and predicting no change gives 0.44. That supports a large change's direction, and not its size. The other quantities are unchecked. No measured shift was compared for B. Measured with Y alone, in other stacks: −0.14 V for 0.1 nm of its oxide, and −0.22 V for 0.7 nm (Zheng et al., IEEE Transactions on Electron Devices, 2022).", "limits": "There is no silicon channel, gate metal or fixed charge, and the layer was put at the interface by hand. The potentials have no explicit long-range electrostatics. PET-MAD's energies favour large dipoles more than r²SCAN's do, so it probably exaggerates differences between layers. The slab's free faces can set its gap. The melt's height is fixed by an assumed volume for each oxide, which the added thickness mostly repeats.", "note": "This is one small glass. Its step scatters from glass to glass by 0.6 to 1.2 V, depending on the layer, so only the mean of many is a prediction. A state's shares are as the DFT code divides it among the atoms, and another division would give other shares.", "zero_of_the_shifts": "The blank only adds HfO₂ to HfO₂, which should shift nothing, yet its vacuum step lies 0.26 ± 0.05 V from that of the stack with no layer, for an unknown cause. So the zero of these shifts is unsure by about that much, and those from the blank were mostly more negative than the measured ones.", "threshold_shift_of_all_cells_V": {"mean": -0.289, "standard_error": 0.069, "cells": 127, "mean_from_the_stack_with_no_layer": -0.021}, "r2SCAN": {"vacuum_step_hafnia_less_silica_eV": -2.195, "slab_gap_eV": 3.957, "highest_filled_state_shares": {"O": 0.95, "Si": 0.0, "Hf": 0.04, "Y": 0.01, "B": 0.0}, "lowest_empty_state_shares": {"O": 0.37, "Si": 0.0, "Hf": 0.63, "Y": 0.0, "B": 0.0}, "threshold_shift_V": 0.52, "largest_force_left_eV_per_angstrom": 0.729, "dopants": {"B": {"effective_coordination_number": 2.97, "oxygen_bond_angstrom": 1.383, "share_of_its_oxygens_on_Si": 0.33, "share_of_its_oxygens_on_Hf": 0.33}, "Y": {"effective_coordination_number": 5.09, "oxygen_bond_angstrom": 2.242, "share_of_its_oxygens_on_Si": 0.5, "share_of_its_oxygens_on_Hf": 0.5}}, "Si_O_Si_bridges": 41, "oxygens_on_one_Si": 14, "O_O_bonds": 0}, "structure_from_the_learned_potentials": {"cell_angstrom": [10.5, 10.5, 29.0], "elements": "O O O Si O O O Si Si Si O O O O Si O O O O O O O O O O Si Si O O O Si Si O Si O O Si O O O Si Si Si O Si O O Si O O O O O O O O Si O Si O O Si Si O Si O Si Si O Si O O O Hf O O Hf O O Hf O O O Hf O O Hf Hf Hf O O Hf Hf O O O Hf Hf O O O O O O O Hf O Hf Hf Hf O O O O O O O Hf O O Hf O O Hf O Hf O O O Hf Hf O Hf O O O O O O O O Hf Hf O O O O Y Y O Y B Y Y O O O O B O O O O Y", "tags": "10011101101011011000001010011010111000100000101001110010001011000011011122122111111212222111221121222212211112121222111122112111111121211222212111111111111111111111", "positions_angstrom": [[1.548, 6.058, 12.597], [8.244, 7.063, 5.082], [1.873, 1.411, 6.902], [3.313, 2.576, 13.456], [3.964, 8.855, 14.158], [2.38, 6.028, 10.004], [1.326, 9.439, 7.171], [7.375, 5.987, 10.959], [0.154, 3.09, 9.357], [7.905, 9.722, 8.378], [8.037, 8.788, 14.993], [9.821, 8.393, 6.361], [10.311, 1.208, 13.202], [3.03, 3.039, 14.972], [4.308, 3.884, 6.291], [0.466, 8.901, 11.093], [4.177, 3.831, 10.421], [9.495, 9.501, 8.708], [7.973, 9.884, 5.167], [5.726, 4.216, 5.568], [7.394, 2.097, 5.435], [3.8, 10.243, 7.396], [10.17, 3.772, 13.506], [7.485, 3.846, 7.484], [7.411, 5.754, 9.346], [7.238, 3.66, 5.871], [0.405, 1.994, 6.651], [1.785, 3.388, 9.187], [8.783, 6.0, 11.684], [1.698, 5.361, 7.638], [2.972, 10.095, 13.736], [2.68, 9.256, 8.018], [1.976, 2.696, 12.585], [2.04, 9.231, 11.058], [10.489, 2.592, 10.913], [7.784, 0.582, 7.497], [1.443, 4.853, 6.107], [3.001, 4.612, 5.596], [4.086, 5.801, 12.091], [8.394, 4.509, 5.093], [8.338, 4.94, 8.342], [3.43, 1.327, 7.291], [1.965, 6.646, 8.577], [0.536, 7.417, 8.634], [7.212, 8.982, 11.265], [4.382, 4.26, 7.895], [9.565, 4.292, 9.232], [0.031, 8.687, 7.763], [7.431, 8.528, 7.339], [2.412, 9.723, 9.569], [2.342, 10.259, 12.271], [3.806, 1.019, 13.83], [0.649, 3.451, 6.014], [0.347, 5.81, 5.304], [7.096, 9.712, 9.793], [4.195, 2.248, 6.204], [9.213, 5.822, 5.619], [9.158, 5.789, 7.246], [4.861, 4.446, 11.727], [9.852, 1.128, 5.771], [6.417, 4.809, 11.581], [0.313, 2.573, 12.538], [8.248, 0.815, 5.943], [3.086, 7.684, 7.958], [8.273, 8.459, 5.924], [10.147, 2.132, 8.046], [2.692, 6.429, 11.57], [3.449, 3.449, 9.065], [3.798, 1.894, 8.763], [0.33, 1.431, 17.421], [2.998, 8.009, 11.449], [6.69, 7.455, 11.124], [9.146, 1.079, 21.642], [5.223, 9.916, 22.343], [0.414, 2.748, 16.404], [3.949, 2.773, 23.54], [5.422, 6.237, 22.03], [7.174, 9.568, 19.929], [9.456, 7.979, 21.328], [3.052, 4.088, 19.588], [7.388, 2.75, 19.502], [4.56, 9.636, 20.075], [10.346, 8.44, 13.371], [2.842, 7.799, 23.286], [4.687, 2.611, 19.939], [1.054, 4.449, 21.847], [5.316, 2.703, 22.0], [7.776, 1.037, 23.178], [0.384, 6.446, 21.83], [1.515, 4.698, 18.435], [4.442, 0.765, 18.093], [8.285, 0.899, 19.504], [2.602, 4.452, 23.149], [3.403, 9.754, 23.735], [8.964, 3.876, 21.316], [7.161, 6.891, 20.893], [10.484, 2.648, 22.107], [2.996, 0.866, 19.651], [6.021, 8.185, 22.832], [6.871, 6.024, 23.527], [3.808, 4.356, 21.504], [6.336, 4.422, 21.623], [6.33, 4.77, 18.21], [8.736, 9.558, 23.14], [1.148, 8.394, 22.377], [6.022, 8.963, 14.385], [1.987, 2.505, 20.237], [5.72, 9.635, 18.483], [8.115, 4.62, 19.375], [7.997, 7.658, 22.701], [4.21, 8.352, 17.757], [9.145, 2.706, 23.659], [5.903, 0.093, 15.523], [1.471, 2.782, 23.712], [1.572, 6.208, 23.591], [1.126, 0.79, 22.171], [1.675, 7.906, 17.971], [8.426, 8.007, 19.491], [9.506, 6.106, 19.796], [0.881, 6.198, 16.12], [10.233, 9.887, 21.578], [3.876, 7.826, 21.628], [9.615, 9.779, 19.682], [5.734, 2.65, 18.208], [6.16, 0.094, 23.918], [5.095, 6.394, 17.603], [3.793, 3.472, 17.751], [6.791, 7.698, 18.093], [1.934, 9.763, 20.077], [2.956, 8.078, 19.592], [0.401, 6.349, 18.226], [5.736, 2.327, 16.155], [7.908, 4.35, 23.025], [9.059, 4.641, 17.679], [6.439, 0.975, 21.613], [1.509, 6.739, 20.168], [10.181, 0.193, 16.646], [6.67, 2.789, 23.508], [9.301, 6.082, 23.037], [3.826, 0.977, 21.664], [4.027, 6.065, 23.549], [7.99, 7.219, 16.171], [2.701, 1.173, 23.311], [3.653, 6.048, 16.311], [7.866, 1.599, 15.287], [9.871, 1.786, 18.701], [2.004, 10.082, 15.052], [3.521, 1.27, 16.192], [9.728, 10.306, 14.639], [8.74, 9.113, 11.771], [10.062, 6.04, 13.308], [6.586, 1.346, 15.648], [9.069, 3.57, 15.595], [2.153, 4.399, 16.36], [6.938, 0.774, 18.035], [6.022, 7.288, 15.657], [8.612, 5.714, 15.078], [4.613, 3.324, 12.879], [10.033, 8.808, 12.084], [9.317, 7.649, 17.669], [6.353, 9.556, 12.526], [4.086, 6.138, 19.336], [1.907, 1.125, 17.807], [2.432, 7.835, 15.98]]}, "structure_after_r2SCAN": {"cell_angstrom": [10.5, 10.5, 29.0], "elements": "O O O Si O O O Si Si Si O O O O Si O O O O O O O O O O Si Si O O O Si Si O Si O O Si O O O Si Si Si O Si O O Si O O O O O O O O Si O Si O O Si Si O Si O Si Si O Si O O O Hf O O Hf O O Hf O O O Hf O O Hf Hf Hf O O Hf Hf O O O Hf Hf O O O O O O O Hf O Hf Hf Hf O O O O O O O Hf O O Hf O O Hf O Hf O O O Hf Hf O Hf O O O O O O O O Hf Hf O O O O Y Y O Y B Y Y O O O O B O O O O Y", "tags": "10011101101011011000001010011010111000100000101001110010001011000011011122122111111212222111221121222212211112121222111122112111111121211222212111111111111111111111", "positions_angstrom": [[1.8, 6.398, 12.797], [8.244, 7.063, 5.082], [1.873, 1.411, 6.902], [3.298, 2.729, 13.186], [3.86, 8.963, 13.822], [2.308, 6.084, 10.063], [1.326, 9.439, 7.171], [7.523, 6.08, 10.942], [0.168, 3.103, 9.296], [7.905, 9.722, 8.378], [7.854, 8.696, 14.759], [9.821, 8.393, 6.361], [10.172, 1.508, 13.252], [2.756, 3.166, 14.634], [4.308, 3.884, 6.291], [0.447, 8.853, 11.058], [4.261, 3.912, 10.375], [9.495, 9.501, 8.708], [7.973, 9.884, 5.167], [5.726, 4.216, 5.568], [7.394, 2.097, 5.435], [3.8, 10.243, 7.396], [10.314, 4.03, 13.127], [7.485, 3.846, 7.484], [7.436, 5.804, 9.335], [7.238, 3.66, 5.871], [0.405, 1.994, 6.651], [1.806, 3.417, 9.195], [8.996, 6.142, 11.528], [1.698, 5.361, 7.638], [2.984, 10.29, 13.471], [2.68, 9.256, 8.018], [2.013, 2.741, 12.219], [1.991, 9.314, 10.953], [10.426, 2.488, 10.781], [7.784, 0.582, 7.497], [1.443, 4.853, 6.107], [3.001, 4.612, 5.596], [4.24, 6.003, 11.915], [8.394, 4.509, 5.093], [8.338, 4.94, 8.342], [3.43, 1.327, 7.291], [1.965, 6.646, 8.577], [0.536, 7.417, 8.634], [7.271, 9.092, 11.294], [4.382, 4.26, 7.895], [9.578, 4.304, 9.212], [0.031, 8.687, 7.763], [7.431, 8.528, 7.339], [2.32, 9.841, 9.489], [2.207, 10.44, 12.08], [3.85, 1.19, 13.518], [0.649, 3.451, 6.014], [0.347, 5.81, 5.304], [7.137, 9.755, 9.807], [4.195, 2.248, 6.204], [9.213, 5.822, 5.619], [9.158, 5.789, 7.246], [4.97, 4.606, 11.633], [9.852, 1.128, 5.771], [6.556, 4.91, 11.596], [0.355, 2.664, 12.345], [8.248, 0.815, 5.943], [3.086, 7.684, 7.958], [8.273, 8.459, 5.924], [10.147, 2.132, 8.046], [2.792, 6.609, 11.553], [3.473, 3.454, 9.067], [3.798, 1.894, 8.763], [0.062, 1.87, 17.027], [3.064, 8.177, 11.28], [6.841, 7.536, 11.206], [8.859, 1.512, 21.142], [4.935, 10.349, 21.843], [0.032, 3.193, 16.032], [3.661, 3.206, 23.04], [5.134, 6.669, 21.53], [6.955, 9.978, 19.464], [9.158, 8.428, 20.837], [2.826, 4.513, 19.07], [7.182, 3.263, 18.96], [4.33, 10.006, 19.605], [10.463, 8.672, 13.402], [2.555, 8.232, 22.787], [4.474, 3.072, 19.463], [0.767, 4.882, 21.347], [5.028, 3.136, 21.5], [7.489, 1.469, 22.678], [0.097, 6.878, 21.33], [1.257, 5.06, 17.936], [4.22, 1.172, 17.749], [8.033, 1.369, 19.056], [2.315, 4.885, 22.65], [3.116, 10.187, 23.235], [8.656, 4.32, 20.84], [6.923, 7.187, 20.362], [10.196, 3.08, 21.607], [2.725, 1.269, 19.209], [5.734, 8.618, 22.332], [6.583, 6.457, 23.027], [3.521, 4.789, 21.004], [6.049, 4.855, 21.123], [5.944, 5.172, 17.781], [8.449, 9.99, 22.64], [0.86, 8.827, 21.877], [5.904, 8.946, 14.251], [1.756, 2.938, 19.785], [5.518, 10.017, 18.005], [7.662, 5.217, 19.068], [7.71, 8.091, 22.202], [4.052, 8.723, 17.296], [8.857, 3.139, 23.16], [5.692, 0.084, 15.456], [1.184, 3.215, 23.212], [1.285, 6.64, 23.091], [0.839, 1.223, 21.672], [1.509, 8.175, 17.365], [8.218, 8.447, 18.954], [9.295, 6.509, 19.389], [0.463, 6.434, 15.568], [9.946, 10.319, 21.078], [3.588, 8.259, 21.128], [9.372, 10.237, 19.182], [5.489, 3.075, 17.711], [5.872, 0.526, 23.418], [4.766, 6.768, 17.087], [3.564, 3.871, 17.254], [6.587, 8.016, 17.685], [1.677, 10.15, 19.537], [2.717, 8.471, 19.038], [0.166, 6.724, 17.78], [5.522, 2.462, 15.685], [7.621, 4.783, 22.525], [8.507, 5.472, 17.231], [6.152, 1.408, 21.113], [1.23, 7.193, 19.668], [9.914, 0.618, 16.265], [6.382, 3.222, 23.008], [9.013, 6.515, 22.538], [3.538, 1.41, 21.164], [3.74, 6.497, 23.049], [7.86, 6.97, 15.936], [2.414, 1.605, 22.811], [3.289, 6.393, 15.834], [7.558, 1.535, 14.783], [9.66, 2.238, 18.334], [2.023, 10.325, 14.774], [3.298, 1.452, 15.861], [9.233, 10.465, 14.411], [8.783, 9.347, 11.899], [10.165, 6.282, 13.272], [6.318, 1.383, 15.324], [8.836, 3.491, 14.735], [1.864, 4.679, 15.871], [6.723, 1.207, 17.601], [5.89, 7.156, 15.315], [8.385, 5.639, 14.549], [4.629, 3.554, 12.82], [10.084, 8.948, 12.105], [9.15, 8.06, 17.194], [6.33, 9.703, 12.466], [3.775, 6.533, 18.889], [1.644, 1.59, 17.368], [1.994, 8.034, 15.243]]}, "run_times": ["melt and quench of 2 cells with the learned potential PET-MAD, 64 runs (164 atoms): 1,966 to 5,581 s each on 4 vCPUs (AMD EPYC, Intel Xeon).", "r²SCAN relaxation, 127 runs (164 atoms): 121 to 955 s each on 16 vCPUs (AMD EPYC, Intel Xeon).", "HSE06 single point, 4 runs (164 atoms): 541 to 671 s each on 16 vCPUs (AMD EPYC)."]}